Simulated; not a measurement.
{"formula": "Mg2P2O7", "space_group": "C2/m", "property": "Seebeck coefficient against doping and temperature", "of": {"carriers": "electrons"}, "method": {"name": "Boltzmann equation at a constant relaxation time, on r²SCAN's bands with spin–orbit coupling", "program": "The DFT code and BoltzTraP2 26.3.1"}, "notes": ["BoltzTraP2 interpolated the bands from 230 k-points that symmetry leaves distinct, and misses further points near the edges by about 1 meV.", "Each mass is that of one parabolic band with as many electrons and the same conductivity or Seebeck coefficient.", "The values without an axis are for grains of all orientations side by side. In so low a symmetry the axes are the conductivity's principal ones, which are found anew at each doping and temperature.", "While one sign of carrier conducts, the coefficient depends on how the relaxation time changes with energy, and not on its length. The second set of values has scattering in proportion to the density of states, which in doped crystals missed measurements by more, nearly always falling short, and sometimes had the wrong sign.", "The highest power factor is sought among the dopings of 10¹⁷ to 10²¹ per cm³ that give the coefficient the carriers' own sign, and leave the Fermi level within 0.5 eV of the gap.", "Doping only moves the Fermi level in the static crystal's bands, which is crude at 10²¹ per cm³. Phonon drag and polarons are left out, and whether the crystal can be so doped or so heated isn't calculated.", "The remaining notes are on the crystal's structure and ground state.", "The gap in r²SCAN is typically 20 to 30% too narrow, by our tests."], "caution": "Some of these results are doubtful; see the notes after them.", "structure": {"cell": {"a": 6.462, "b": 8.288, "c": 4.507, "beta": 103.66}, "sites": [["Mg", "4g", 0, 0.3121, 0], ["P", "4i", 0.2198, 0, 0.4065], ["O", "2c", 0, 0, 0.5], ["O", "4i", 0.3811, 0, 0.7131], ["O", "8j", 0.2264, 0.1524, 0.2203]], "relaxed_in": "r²SCAN", "starting_structure": "a calculated one from the Materials Project"}, "values": {"net_doping_per_cm3": [1e+18, 1e+19, 1e+20, 1e+21], "seebeck_coefficient_microvolt_per_K": {"300 K": [-397, -207, -65, null], "600 K": [-487, -292, -119, null], "900 K": [-540, -343, -160, null]}, "seebeck_coefficient_with_scattering_by_density_of_states_microvolt_per_K": {"300 K": [-348, -165, -42, null], "600 K": [-439, -246, -84, null], "900 K": [-491, -295, -119, null]}, "seebeck_coefficient_by_axis_microvolt_per_K": {"best conducting": {"300 K": [-397, -207, -65, null], "600 K": [-487, -291, -119, null], "900 K": [-540, -343, -160, null]}, "second": {"300 K": [-397, -207, -65, null], "600 K": [-487, -292, -119, null], "900 K": [-540, -344, -161, null]}, "third": {"300 K": [-397, -207, -65, null], "600 K": [-487, -291, -119, null], "900 K": [-540, -343, -160, null]}}, "conductivity_over_relaxation_time_1e18_per_ohm_m_s": {"300 K": [0.059, 0.59, 5.7, null], "600 K": [0.058, 0.58, 5.6, null], "900 K": [0.056, 0.56, 5.5, null]}, "conductivity_over_relaxation_time_by_axis_1e18_per_ohm_m_s": {"best conducting": {"300 K": [0.062, 0.61, 5.9, null], "600 K": [0.06, 0.6, 5.8, null], "900 K": [0.059, 0.59, 5.7, null]}, "second": {"300 K": [0.06, 0.59, 5.8, null], "600 K": [0.058, 0.58, 5.7, null], "900 K": [0.057, 0.57, 5.6, null]}, "third": {"300 K": [0.056, 0.55, 5.3, null], "600 K": [0.054, 0.54, 5.3, null], "900 K": [0.053, 0.53, 5.2, null]}}, "fermi_level_above_the_conduction_band_bottom_eV": {"300 K": [-0.05, 0.02, 0.16, null], "600 K": [-0.16, -0.04, 0.15, null], "900 K": [-0.29, -0.11, 0.12, null]}, "conductivity_mass_in_electron_masses": {"300 K": [0.48, 0.48, 0.5, null], "600 K": [0.49, 0.49, 0.5, null], "900 K": [0.5, 0.5, 0.51, null]}, "seebeck_mass_in_electron_masses": {"300 K": [0.47, 0.47, 0.48, null], "600 K": [0.47, 0.48, 0.48, null], "900 K": [0.48, 0.48, 0.48, null]}, "highest_power_factor_over_relaxation_time_1e10_W_per_m_K2_s": {"300 K": 2.9, "600 K": 8.0, "900 K": 14}, "doping_at_that_power_factor_per_cm3": {"300 K": 3e+19, "600 K": 8e+19, "900 K": 1e+20}, "seebeck_coefficient_at_that_power_factor_microvolt_per_K": {"300 K": -130, "600 K": -131, "900 K": -134}, "gap_of_these_bands_eV": 6.34}, "ground_state": {"method": "r²SCAN", "program": "dft", "energy_above_hull_meV_per_atom": 0, "magnetic_order": "none"}, "notes_on_the_results": {"notes": ["The bands have a gap of 6.34 eV, against a gap of 6.34 eV without spin–orbit coupling.", "Within 0.3 eV of their bottom, the conduction bands have minima at Γ (one valley).", "A null Seebeck coefficient at one doping is where the Fermi level would lie over 0.5 eV beyond the gap, which wasn't calculated."], "on_the_method": {"known_error": "In our only tests with gaps over 1 eV in r²SCAN, on three oxides and TiCoSb, whose gaps reach 2.2 eV, it fell short of all 14 measured coefficients, typically by a third."}}, "run_times": {"this_property": ["r²SCAN+SOC single point with band energies, 3 runs (11 atoms, 80 k-points): from 9 s (bands at 46 k-points) to 17 s (bands at 127 k-points) on 16 vCPUs (AMD EPYC), summing to 36 s.", "BoltzTraP2, band interpolation and Boltzmann transport (11 atoms, 6 bands, 230 irreducible k-points): 6 s on 4 vCPUs (Intel Xeon).", "BoltzTraP2, band interpolation and search for valleys (11 atoms, 6 bands, 230 irreducible k-points): 4 s on 4 vCPUs (Intel Xeon).", "Together these used 10 vCPU-minutes."]}}